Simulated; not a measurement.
{"formula": "NbO(PO4)", "space_group": "P4/n", "property": "Seebeck coefficient against doping and temperature", "of": {"carriers": "electrons"}, "method": {"name": "Boltzmann equation at a constant relaxation time, on HSE06's bands with spin–orbit coupling, as our own script fitted them to its levels and r²SCAN's", "program": "The DFT code and BoltzTraP2 26.3.1"}, "notes": ["BoltzTraP2 interpolated the bands from 206 k-points that symmetry leaves distinct, and misses further points near the edges by about 2 meV.", "Each mass is that of one parabolic band with as many electrons and the same conductivity or Seebeck coefficient.", "The values without an axis are for grains of all orientations side by side.", "While one sign of carrier conducts, the coefficient depends on how the relaxation time changes with energy, and not on its length. The second set of values has scattering in proportion to the density of states, which in doped crystals missed measurements by more, nearly always falling short, and sometimes had the wrong sign.", "Doping only moves the Fermi level in the static crystal's bands, which is crude at 10²¹ per cm³. Phonon drag and polarons are left out, and whether the crystal can be so doped or so heated isn't calculated.", "The remaining notes are on the crystal's structure and ground state.", "In a wide-gap oxide of Ti, V, Nb, Ta, Mo or W, the gap in r²SCAN is typically 0 to 15% below the measured edge of absorption, by our tests."], "caution": "Some of these results are doubtful; see the notes after them.", "structure": {"origin_choice": 2, "cell": {"a": 6.419, "c": 4.103}, "sites": [["Nb", "2c", 0.25, 0.25, 0.2813], ["P", "2a", 0.25, 0.75, 0], ["O", "2c", 0.25, 0.25, 0.7098], ["O", "8g", 0.0561, 0.7302, 0.786]], "relaxed_in": "r²SCAN", "starting_structure": "a measured one from the Crystallography Open Database"}, "values": {"net_doping_per_cm3": [1e+18, 1e+19, 1e+20, 1e+21], "seebeck_coefficient_microvolt_per_K": {"300 K": [-688, -490, -295, -128], "600 K": [-790, -592, -395, -207], "900 K": [-842, -643, -445, -251]}, "seebeck_coefficient_with_scattering_by_density_of_states_microvolt_per_K": {"300 K": [-622, -424, -230, -63], "600 K": [-724, -525, -329, -147], "900 K": [-798, -600, -403, -217]}, "seebeck_coefficient_by_axis_microvolt_per_K": {"a": {"300 K": [-692, -494, -299, -132], "600 K": [-795, -597, -399, -211], "900 K": [-843, -644, -446, -251]}, "c": {"300 K": [-664, -466, -271, -96], "600 K": [-748, -550, -352, -162], "900 K": [-830, -633, -436, -250]}}, "conductivity_over_relaxation_time_1e18_per_ohm_m_s": {"300 K": [0.011, 0.11, 1.1, 9.8], "600 K": [0.0082, 0.082, 0.82, 7.5], "900 K": [0.0065, 0.065, 0.64, 6.1]}, "conductivity_over_relaxation_time_by_axis_1e18_per_ohm_m_s": {"a": {"300 K": [0.014, 0.14, 1.4, 13], "600 K": [0.011, 0.11, 1.1, 10], "900 K": [0.0089, 0.089, 0.89, 8.4]}, "c": {"300 K": [0.0043, 0.043, 0.41, 3.2], "600 K": [0.0024, 0.024, 0.24, 1.9], "900 K": [0.0016, 0.016, 0.16, 1.4]}}, "fermi_level_above_the_conduction_band_bottom_eV": {"300 K": [-0.14, -0.08, -0.02, 0.07], "600 K": [-0.35, -0.23, -0.11, 0.02], "900 K": [-0.59, -0.41, -0.23, -0.04]}, "conductivity_mass_in_electron_masses": {"300 K": [2.6, 2.6, 2.6, 2.9], "600 K": [3.4, 3.4, 3.5, 3.8], "900 K": [4.3, 4.3, 4.4, 4.6]}, "seebeck_mass_in_electron_masses": {"300 K": [4.5, 4.5, 4.6, 4.9], "600 K": [5.0, 5.0, 5.0, 5.1], "900 K": [4.9, 4.9, 4.9, 4.9]}, "highest_power_factor_over_relaxation_time_1e10_W_per_m_K2_s": {"300 K": 16, "600 K": 32, "900 K": 38}, "doping_at_that_power_factor_per_cm3": {"300 K": 1e+21, "600 K": 1e+21, "900 K": 1e+21}, "seebeck_coefficient_at_that_power_factor_microvolt_per_K": {"300 K": -130, "600 K": -207, "900 K": -251}, "gap_of_these_bands_eV": 4.96}, "ground_state": {"method": "r²SCAN", "program": "dft", "energy_above_hull_meV_per_atom": 0, "magnetic_order": "none"}, "notes_on_the_results": {"notes": ["The bands are r²SCAN's, corrected by a fit to HSE06's own levels at 39 k-points. Near the edges the fit misses a point that is left out of it by about 3 meV, on average.", "The bands have a gap of 4.96 eV, against a gap of 3.82 eV in r²SCAN with spin–orbit coupling.", "Within 0.3 eV of their bottom, the conduction bands have minima at M (one valley, shared by 2 bands). Valleys with a barrier of under 15 meV between them count as one.", "The highest power factor is sought among the dopings of 10¹⁷ to 10²¹ per cm³ that give the coefficient the carriers' own sign, and leave the Fermi level within 0.5 eV of the gap. At 600 and 900 K it is still rising at one of those limits."], "on_the_method": {"known_error": "In our only tests with gaps over 1 eV in r²SCAN, on three oxides and TiCoSb, whose gaps reach 2.2 eV, it fell short of all 14 measured coefficients, typically by a third."}}, "run_times": {"this_property": ["r²SCAN+SOC single point with band energies, 5 runs (14 atoms, 54 k-points): from 7 s (bands at 4 k-points) to 20 s (bands at 105 k-points) on 16 vCPUs (AMD EPYC), summing to 67 s.", "Gaussian-process model of a hybrid's correction to the bands, 3 runs: 2 s each on 4 vCPUs (AMD EPYC), summing to 6 s.", "HSE06+SOC single point with band energies, 2 runs (14 atoms, 36 k-points, light settings): 72 s (bands at 12 k-points) and 80 s (bands at 18 k-points) on 16 vCPUs (AMD EPYC).", "BoltzTraP2, band interpolation and Boltzmann transport (14 atoms, 16 bands, 206 irreducible k-points): 5 s on 4 vCPUs (AMD EPYC).", "BoltzTraP2, band interpolation and search for valleys (14 atoms, 16 bands, 206 irreducible k-points): 3 s on 4 vCPUs (AMD EPYC).", "Together these used 59 vCPU-minutes."]}}